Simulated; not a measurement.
{"material": "amorphous Hf₄₆Si₃₆Zr₁₈ oxide", "nominal_atomic_percent": {"Hf": 15.33, "O": 66.67, "Si": 12.0, "Zr": 6.0}, "how_its_cells_were_made": "The learned potential PET-MAD-S 1.6 cooled 6 melts of about 100 atoms (starting temperature 4100 to 4500 K) at 89 to 99 K/ps, with its pressure corrected to DFT's, to 45% of their starting temperature, and then to 300 K in a few ps. VASP, in r²SCAN+rVV10 without spin, then relaxed each glass's atoms and volume at 0 K. Springs kept the hot anions from pairing. So fast a quench leaves more disorder than a real glass has, and the composition may really crystallise or unmix.", "cell": "Number 3 of 6. One cell's values scatter about the glass's.", "atoms_in_the_cell": {"Hf": 16, "O": 68, "Si": 12, "Zr": 6}, "structure": {"method": "A learned potential's quench, last relaxed in r²SCAN+rVV10 by our DFT code.", "cubic_cell_side_angstrom": 11.092, "positions_angstrom": {"Hf": [[0.06, 10.58, 6.14], [1.75, 9.4, 3.18], [2.25, 11.02, 0.27], [7.59, 11.09, 4.62], [5.95, 5.73, 5.83], [0.19, 2.89, 6.48], [10.57, 6.77, 7.07], [2.56, 3.51, 1.3], [7.68, 3.03, 10.1], [8.57, 1.18, 7.61], [2.37, 5.2, 6.51], [5.33, 1.07, 7.05], [4.53, 6.45, 2.23], [5.3, 8.72, 5.03], [6.64, 10.93, 10.07], [9.22, 6.33, 10.08]], "O": [[9.85, 6.7, 5.24], [2.83, 10.04, 9.75], [7.62, 5.01, 6.35], [0.73, 0.89, 10.32], [9.43, 5.59, 0.87], [8.85, 7.19, 8.12], [4.18, 1.37, 5.57], [1.73, 9.91, 6.95], [7.08, 1.66, 6.15], [5.79, 6.67, 9.18], [9.85, 3.15, 2.06], [2.66, 1.67, 1.02], [5.55, 8.08, 1.36], [1.17, 4.25, 11.09], [9.27, 2.89, 6.81], [10.88, 0.99, 7.75], [7.72, 1.17, 0.09], [2.39, 5.09, 8.76], [6.91, 1.56, 8.7], [7.91, 10.29, 8.45], [3.67, 8.33, 8.03], [2.3, 5.8, 4.64], [6.17, 2.1, 2.73], [10.25, 8.82, 6.84], [2.63, 5.7, 2.13], [3.75, 3.07, 3.21], [7.36, 7.2, 11.06], [5.06, 10.64, 8.39], [3.55, 8.35, 2.78], [8.18, 9.03, 4.87], [2.59, 11.01, 3.83], [0.23, 5.11, 2.93], [0.74, 1.25, 5.36], [2.18, 3.3, 5.99], [9.07, 10.99, 6.1], [8.05, 10.88, 2.71], [9.63, 8.2, 10.8], [4.03, 10.36, 1.16], [11.03, 5.83, 9.23], [8.46, 1.8, 4.08], [8.47, 4.62, 9.44], [1.56, 7.23, 6.93], [1.26, 2.77, 2.93], [5.11, 1.18, 10.61], [4.53, 6.35, 0.08], [8.3, 4.73, 3.32], [9.42, 1.96, 9.45], [7.49, 9.73, 0.3], [7.69, 3.62, 0.95], [8.72, 8.11, 2.2], [4.18, 2.24, 8.31], [5.81, 3.71, 9.62], [11.09, 9.7, 4.3], [6.43, 7.67, 6.39], [0.57, 3.17, 8.76], [3.38, 8.56, 5.48], [5.3, 8.95, 10.1], [5.38, 6.8, 4.13], [0.36, 4.93, 6.76], [0.81, 7.52, 3.24], [10.4, 3.47, 4.69], [5.95, 3.95, 4.64], [5.63, 9.82, 3.37], [3.7, 3.59, 10.66], [4.4, 5.34, 7.08], [1.15, 9.94, 1.46], [6.13, 10.34, 5.97], [5.34, 4.67, 2.16]], "Si": [[2.54, 8.53, 6.87], [4.63, 2.48, 9.84], [5.35, 3.41, 3.2], [11.01, 1.69, 9.26], [1.48, 6.06, 3.27], [5.75, 7.43, 10.69], [4.75, 9.34, 2.09], [8.36, 8.44, 0.66], [1.01, 4.62, 9.53], [10.98, 3.55, 3.19], [8.78, 4.49, 1.8], [4.14, 9.49, 9.06]], "Zr": [[8.14, 8.84, 7.04], [9.74, 8.13, 3.89], [2.61, 1.77, 4.45], [8.21, 3.56, 5.09], [4.48, 5.24, 9.28], [7.99, 1.61, 2.05]]}}, "density": {"method": "The volume that VASP's r²SCAN+rVV10 gave after the learned potential's quench.", "known_error": "It was 4% from the measured density (root mean square) in 45 oxide glasses and dense films.", "g_per_cm3": 5.88}, "thermal_conductivity": {"method": "Calculated by the harmonic theory of Allen and Feldman, in r²SCAN+rVV10 without spin, by our plane-wave PAW DFT code. That relaxed the cell's atoms again at its volume, to 0.003 eV/Å, and found its force constants by perturbation theory, at 500 eV and Γ. They were interpolated to 4×4×4 wavevectors, with the long-ranged forces of the Born charges. A mode's diffusivity sums its couplings to the others by the heat flux, and we gave that sum's delta function a Gaussian's standard deviation of 1.2 meV, which is four spacings of the lower half of the modes. The modes have Bose–Einstein statistics, and the structure is frozen at every temperature. Anharmonicity, the long free paths of sound waves, any electrons' heat and a film's interfaces are left out.", "known_error": "It usually reads low, and it failed its check on films. For about 55 bulk oxide glasses at room temperature, it gave a median 0.8 of the measured value, and 0.65 to 1.1 for eight in ten. About a quarter of those were measured as diffusivities, which we multiplied by our own heat capacities. For 19 oxide and nitride films the median was 0.8 too, but that range was 0.5 to 1.6, and it predicted the changes between one laboratory's films no better than assuming none. In–Zn and In–Ga–Zn oxides read 0.45 to 0.75, and no oxide of Hf or Zr could be checked. Other temperatures are nearly unchecked, and the cold values can be much lower still, as Si₃N₄'s was at 100 K.", "at_300_k_w_per_m_k": 0.644, "along_x_y_and_z_at_300_k_w_per_m_k": [0.595, 0.674, 0.662], "by_temperature_w_per_m_k": {"100 K": 0.334, "150 K": 0.448, "200 K": 0.532, "250 K": 0.596, "300 K": 0.644, "400 K": 0.708, "500 K": 0.746, "600 K": 0.771}}, "dielectric_response": {"method": "Perturbation theory in r²SCAN+rVV10 by our DFT code, on a shifted 2×2×2 mesh, with the ions' part from the harmonic modes at Γ. One soft mode can dominate that part in a cell.", "known_error": "These weren't themselves checked against measurements. In 356 oxide cells both constants were a median 2% above those of a method in VASP, whose static constant erred by about 25% against measured oxides. That one was 1.6 to 1.8 times too high for five of nine films with much La or Zr, and only 0.4 to 0.6 of the four highest measured constants, those of Nb₂O₅, SrTa₂O₆, LaLuO₃ and a bismuth borate.", "electronic_dielectric_constant": 3.45, "static_dielectric_constant": 11.7, "mean_born_charges_e": {"Hf": 4.78, "O": -2.17, "Si": 3.5, "Zr": 4.88}}, "run_times": ["r²SCAN+rVV10 relaxation, perturbation theory with a field and Allen–Feldman sums in our DFT code (102 atoms): 738 s on 16 vCPUs (AMD EPYC)."]}